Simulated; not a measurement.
{"formula": "NiPt2Se6", "space_group": "C2/m", "property": "band gap", "method": {"name": "HSE06, without phonons or spin–orbit coupling, but for the values that name the coupling", "program": "dft", "known_error": "In our tests on eight compounds of Cr, Fe, Co or Ni without moments, HSE06's gap was always wider than the measured one, by 0.5 to 2.3 eV, about as much as it lay above plain r²SCAN's."}, "notes": ["HSE06's band edges were sought on its k-mesh, at points where the ground state's bands lie at or near their edges, and where its own levels pointed to a narrower gap. So a place that symmetry doesn't fix is usually taken from those bands, and is only rough.", "The change that spin–orbit coupling makes to the gap is from HSE06 made self-consistent with it.", "Coordinates of k are in the reciprocal axes of the conventional cell."], "caution": "Some of these results are doubtful; see the notes after them.", "structure": {"cell": {"a": 11.581, "b": 3.628, "c": 10.14, "beta": 113.79}, "sites": [["Ni", "2a", 0, 0, 0], ["Pt", "4i", 0.3363, 0, 0.6705], ["Se", "4i", 0.0031, 0, 0.237], ["Se", "4i", 0.3259, 0, 0.4181], ["Se", "4i", 0.3514, 0, 0.923]], "relaxed_in": "r²SCAN+rVV10", "starting_structure": "a calculated one from the Alexandria database"}, "values": {"band_gap_eV": 0.17, "gap_type": "indirect", "valence_top_at": "near k = (0.03, 0.02, 0.2)", "conduction_bottom_at": "near k = (0.46, 0, −0.03)", "least_direct_gap_eV": 0.46, "least_direct_gap_at": "near k = (0.29, 0, 0.14)", "band_gap_with_spin_orbit_eV": 0.13, "least_direct_gap_with_spin_orbit_eV": 0.42}, "ground_state": {"method": "r²SCAN+rVV10", "program": "dft", "energy_above_hull_meV_per_atom": 30, "band_gap_eV": 0.0, "band_gap_with_spin_orbit_eV": 0.0, "magnetic_order": "none"}, "notes_on_the_results": {"notes": ["At their nearest, the two edges' k-points lie 0.25 Å⁻¹ apart.", "In so narrow a gap the coupling may have inverted the bands, which this calculation doesn't check.", "The remaining notes are on the crystal's structure and ground state.", "The ground state's bands, in r²SCAN+rVV10, touch or overlap only slightly, and that functional can close a real gap.", "Spin–orbit coupling takes the ground state's density of states at the Fermi level from 0.11 to 0.14 per eV per atom."]}, "run_times": {"this_property": ["HSE06 single point with band energies, 10 runs (9 atoms): from 23 s (36 k-points, bands at 8 k-points) to 56 s (108 k-points, bands at 10 k-points) on 16 vCPUs (AMD EPYC), summing to 6.8 min.", "HSE06 single point, 3 runs (9 atoms): from 36 s (36 k-points) to 3.1 min (108 k-points) on 16 vCPUs (AMD EPYC), summing to 4.5 min.", "HSE06+SOC single point with band energies, 3 runs (9 atoms, 54 k-points): from 2.4 min (bands at 4 k-points) to 3.2 min (bands at 9 k-points) on 32 vCPUs (AMD EPYC), summing to 8.8 min.", "Together these used 7.7 vCPU-hours."]}}